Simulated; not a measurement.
{"film": "amorphous Si₂N₂O", "guest": "Na", "charge": "+1", "method": "Plane-wave PAW DFT in our DFT code, at Γ, in fixed periodic cells with one added atom of the guest. Many starts were proposed by a learned potential, and r²SCAN found every structure here, with a cutoff of 330 eV, coarse grids and a held total spin. Energies are single points at those structures, with a free spin and the program's search for lower electronic states, in r²SCAN, r²SCAN+rVV10 and PBEsol at 570 eV, and in HSE06 and DD-PBE0 at 510 eV. (The cutoffs are smooth, and the program's warnings quote their upper ends, 10% higher.) Another method may prefer another site, spin or path than r²SCAN's. DD-PBE0 is PBE0 with 1/ε∞ of exact exchange, here 0.3. A full shell with a wide gap was tested for a magnetic state only in r²SCAN. There is no spin–orbit coupling, and no thermal or zero-point term. A cell's highest filled and lowest empty Kohn–Sham levels are given where they lie at the guest, shifted for its images, which can put them outside the gap.", "cells": "The film is modelled by 6 periodic cells, with no surface, which were chosen from 32 for a low energy, a wide gap and few dangling bonds. First the learned potential PET-MAD-S 1.6 quenched 1 from the melt at a median rate of about 60 K/ps, with springs to keep hot anions from pairing; learned NEP potentials quenched 5 from the melt at a median rate of about 4 K/ps and a chosen density, with springs against gas molecules, and the learned PET-MAD-S 1.6 annealed those. r²SCAN, in an earlier build of our DFT code, then aged each by keeping whichever of over 100 local disturbances lowered it, and r²SCAN+rVV10 relaxed it to zero stress. This record uses 3 of them.", "check_against_measurements": "This film and charge haven't been checked. In the method's main check, which it missed, singly charged ions' barriers in SiO₂ and As₂Se₃ were about a quarter too low. Six looser comparisons were from 56% too low to 31% too high, and four disputed or doubtful measurements were missed by factors of 2 to 9.", "known_errors": "Cells' barriers scatter by a median 21% of their mean. A missed chain leaves a barrier too high, and a missed site too low. Searched twice as hard from another seed, 11 barriers under 2.8 eV moved by a mean of 7% (37% at worst). Higher ones are usually too high: 11 moved by a mean of 12% (39% at worst), mostly downwards. The RPA, at r²SCAN's structures, differed from 113 full shells' barriers by a mean of 4%, and VASP's r²SCAN from 14 barriers by 1%. In cells four times as large, 9 barriers at charge +1 moved by a mean of 1.4%, and 3 other saddles weren't found again. Real films have rarer and deeper traps, and other defects, than a few small cells do.", "film_alone": {"atoms_in_a_cell": {"N": 44, "O": 22, "Si": 44}, "density_g_per_cm3": 2.84, "r²SCAN_permittivity_at_Γ_as_a_median_of_three_cells": {"static": 6.3, "optical": 3.3}, "gap_at_Γ_eV": {"r²SCAN": 3.74, "r²SCAN+rVV10": 3.68, "PBEsol": 3.19, "HSE06": 4.68, "DD-PBE0": 5.89}, "flaws_summed_over_these_cells": {"O with 3 bonds": 1, "Si with 5 bonds": 1, "N with 4 bonds": 1, "N with 2 bonds": 1}}, "definitions": "A cell's barrier is the highest top on the lowest chain of hops found that takes the guest from its lowest site to a site at least 10 Å away, and counts from the lowest site. The search, in r²SCAN, pulled the guest from the low sites in many directions, ran elastic bands between some of them, converged the saddles that mattered, and relaxed to both sides of each. The other methods were run only at the first site and r²SCAN's one or two highest tops, so they can miss their own highest. It's that atom's own barrier, with no field and no other defect. The charge is the whole cell's, and the barrier has no correction for its images. The film's strain energy is that of its atoms as they stand, with the guest taken away, over the untouched film. Its lasting change compares the last site with the first, each emptied and relaxed. Two of the film's atoms count as bonded up to 0.33 Å over their covalent radii's sum, unless both are Si, Ge, B or P and they share two or more N, O or C neighbours. A bond is listed as broken or made only if their distance also changes by over 0.5 Å, and a metal's contacts with metals, Si or Ge aren't listed.", "this_charge's_mean_energy_over_the_stablest_at_mid-gap_eV": {"r²SCAN": 0.0, "HSE06": 0.0}, "mean_barrier_eV": {"r²SCAN": 2.44, "r²SCAN+rVV10": 2.46, "PBEsol": 2.46, "HSE06": 2.45, "DD-PBE0": 2.42}, "methods_spread_percent_of_r²SCAN's": 2, "methods_agree_on_the_cells'_order": true, "rates": {"about": "log₁₀ of the rate a second of such a move, from each method's mean barrier, with an assumed prefactor of 10¹³ a second, no field, and the film and the charge unchanged. An error of 0.2 eV is 1.5 powers of ten at 400 °C.", "100 °C": {"r²SCAN": -20.0, "r²SCAN+rVV10": -20.2, "PBEsol": -20.2, "HSE06": -20.1, "DD-PBE0": -19.7, "r²SCAN's_slowest_and_fastest_cells": [-27.0, -14.6]}, "400 °C": {"r²SCAN": -5.3, "r²SCAN+rVV10": -5.4, "PBEsol": -5.4, "HSE06": -5.3, "DD-PBE0": -5.1, "r²SCAN's_slowest_and_fastest_cells": [-9.2, -2.3]}}, "by_cell": {"cell 1": {"search": "153 pulls and 5 bands met 11 sites and 5 converged saddles, in 4,098 force calls, until nothing was left to try.", "barrier_eV": {"r²SCAN": 2.04, "r²SCAN+rVV10": 2.06, "PBEsol": 1.94, "HSE06": 2.01, "DD-PBE0": 1.99, "RPA on r²SCAN's orbitals, at Γ only, with a screening cutoff of 400 eV": 2.05}, "r²SCAN": {"lowest_site": {"film's_bonds_changed": "none", "neighbours_Å": "O 2.25, O 2.32, O 2.57, O 2.70", "guest's_Bader_charge_e": 0.91, "cell's_moment_μB": 0, "film's_strain_energy_eV": 0.23, "atoms_within_3.6_Å_of_the_guest_xyz": "O -0.36 2.22 -0.11; O 0.30 -2.25 -0.46; O 1.77 0.41 -1.82; O -1.46 1.08 2.00; N -2.92 -0.50 -0.92; N 1.88 2.23 1.35; Si -1.17 -2.91 -0.89; Si 0.40 3.07 1.09; N 3.27 -0.05 0.60; Si 3.23 0.60 -1.01; Si -1.31 3.03 -1.17"}, "highest_top": {"distance_from_the_lowest_site_Å": 7.2, "film's_bonds_changed_since_then": "none", "neighbours_Å": "O 2.11, N 2.21, O 2.25, N 2.69, Si 2.77, N 2.77, N 2.84", "guest's_Bader_charge_e": 0.86, "cell's_moment_μB": 0, "film's_strain_energy_eV": 0.56, "atoms_within_3.6_Å_of_the_guest_xyz": "O 2.07 0.25 -0.31; N -2.19 -0.03 -0.25; O -0.69 -2.00 -0.78; Si 2.01 1.41 0.90; Si -1.83 -1.14 -1.56; N 0.57 2.43 1.02; Si 0.03 1.44 2.36; N 1.42 0.45 2.33; Si -2.35 -0.53 1.44; N -1.59 0.84 2.20; O -1.51 -1.87 1.81; Si 2.49 -0.56 -1.74; Si 0.65 -2.92 -0.79; N -1.07 -0.38 -2.95; Si -2.97 1.45 -0.68; N 1.91 -2.21 -1.73; O 1.67 0.05 -3.01"}, "hops": [{"top_eV": 2.04, "neighbours_at_the_top_Å": "O 2.11, N 2.21, O 2.25, N 2.69, Si 2.77, N 2.77, N 2.84", "next_site_eV": 0.77, "neighbours_there_Å": "O 2.15, O 2.25, N 2.29, N 2.51, O 2.78", "guest_moves_Å": 9.1, "film's_largest_move_Å": 0.1, "lesser_sites_passed": 2}, {"top_eV": 1.72, "neighbours_at_the_top_Å": "O 2.01, O 2.28, N 2.34, Si 2.49, N 2.52, N 2.84, N 2.89", "next_site_eV": 0.87, "neighbours_there_Å": "O 2.27, N 2.38, O 2.41, O 2.42, N 2.58, N 2.64", "guest_moves_Å": 3.1, "film's_largest_move_Å": 0.1}], "film's_bonds_changed_at_the_end": "none", "lasting_change_in_the_film_eV": 0.0}}, "cell 2": {"search": "3 paths that a learned potential proposed, 262 pulls and 12 bands met 20 sites and 14 converged saddles, in 7,672 force calls, of which the last 4,652 gained little or nothing.", "barrier_eV": {"r²SCAN": 2.96, "r²SCAN+rVV10": 2.97, "PBEsol": 2.81, "HSE06": 2.95, "DD-PBE0": 2.94}, "r²SCAN": {"lowest_site": {"film's_bonds_changed": "none", "neighbours_Å": "O 2.25, N 2.53, O 2.53, O 2.55", "guest's_Bader_charge_e": 0.91, "cell's_moment_μB": 0, "film's_strain_energy_eV": 0.28, "atoms_within_3.6_Å_of_the_guest_xyz": "O 0.50 -0.77 -2.05; N -1.51 2.01 -0.29; O 0.27 -2.28 1.07; O 1.71 1.77 0.64; N 2.64 -1.49 -0.45; N -0.12 1.93 2.38; N 2.25 1.08 -1.86; Si 1.95 -2.28 0.89; Si 2.33 -0.75 -2.00; Si -1.30 2.62 1.33; Si -3.04 1.26 -0.77; O 2.37 -1.26 2.07; N -3.25 -0.37 -1.17; Si 2.82 1.97 -0.53"}, "highest_top": {"distance_from_the_lowest_site_Å": 6.5, "film's_bonds_changed_since_then": "none", "neighbours_Å": "N 2.09, O 2.21, O 2.22, O 2.24, Si 2.39, N 2.53, N 2.85", "guest's_Bader_charge_e": 0.85, "cell's_moment_μB": 0, "film's_strain_energy_eV": 0.9, "atoms_within_3.6_Å_of_the_guest_xyz": "N -0.17 -0.97 -1.85; O 1.57 1.09 1.11; O -0.19 -0.74 2.09; O -0.84 1.51 1.43; Si 0.41 0.79 2.22; N -2.52 -0.21 0.01; Si -1.91 -0.76 -1.54; Si 2.61 1.08 -0.16; N 1.95 1.05 -1.80; Si -2.39 1.02 1.25; Si 1.34 -0.37 -2.54; Si -0.51 -2.66 -2.16; N 3.43 -0.42 0.27"}, "hops": [{"top_eV": 2.14, "neighbours_at_the_top_Å": "O 2.14, N 2.27, O 2.34, O 2.38, N 2.44, Si 2.66", "next_site_eV": 1.63, "neighbours_there_Å": "O 2.15, N 2.35, O 2.38, O 2.41, N 2.52", "guest_moves_Å": 6.6, "film's_largest_move_Å": 0.1}, {"top_eV": 2.96, "neighbours_at_the_top_Å": "N 2.09, O 2.21, O 2.22, O 2.24, Si 2.39, N 2.53, N 2.85", "next_site_eV": 0.76, "neighbours_there_Å": "O 2.31, O 2.31, O 2.38, O 2.42, N 2.75, N 2.96", "guest_moves_Å": 4.8, "film's_largest_move_Å": 0.1}, {"top_eV": 2.45, "neighbours_at_the_top_Å": "O 1.99, N 2.15, N 2.31, N 2.38, N 2.91", "next_site_eV": 1.18, "neighbours_there_Å": "O 2.24, N 2.47, N 2.54, N 2.55, N 2.65, O 2.78, N 2.88", "guest_moves_Å": 6.4, "film's_largest_move_Å": 0.2}], "film's_bonds_changed_at_the_end": "none", "lasting_change_in_the_film_eV": 0.0}}, "cell 3": {"search": "256 pulls and 15 bands met 37 sites and 21 converged saddles, in 6,373 force calls, of which the last 3,788 gained little or nothing.", "barrier_eV": {"r²SCAN": 2.32, "r²SCAN+rVV10": 2.36, "PBEsol": 2.63, "HSE06": 2.39, "DD-PBE0": 2.34}, "r²SCAN": {"lowest_site": {"film's_bonds_changed": {"broken": {"Si–N": 2}, "made": {"Si–N": 2}}, "neighbours_Å": "N 2.35, N 2.36, N 2.37, N 2.67, N 2.77", "guest's_Bader_charge_e": 0.87, "cell's_moment_μB": 0, "highest_filled_level": {"over_the_film's_valence_edge_eV": -0.94, "share_on_the_guest": 0.0}, "film's_strain_energy_eV": 0.37, "atoms_within_3.6_Å_of_the_guest_xyz": "N 1.14 -0.82 -1.89; N -0.81 1.00 1.98; N 0.95 2.10 -0.57; N -2.60 0.50 -0.30; N 0.61 -1.47 2.27; Si -2.41 0.89 1.42; Si 2.76 -0.77 -1.16; Si -0.05 -0.10 3.09; Si -2.18 1.74 -1.48; N -0.92 1.35 -2.72; Si 0.45 0.28 -3.13; Si 1.65 -2.42 1.23; N 2.87 -1.31 0.56; Si 2.54 2.00 -0.20; O 1.24 -3.05 -0.20; Si 0.08 3.38 -0.02; O 2.74 1.45 1.39; N -1.61 3.14 -0.52"}, "highest_top": {"distance_from_the_lowest_site_Å": 9.3, "film's_bonds_changed_since_then": {"broken": {"Si–N": 3}, "made": {"Si–N": 2}}, "neighbours_Å": "O 2.10, N 2.18, O 2.26, O 2.38, O 2.39, O 2.75", "guest's_Bader_charge_e": 0.86, "cell's_moment_μB": 0, "lowest_empty_level": {"over_the_film's_valence_edge_eV": 1.17, "share_on_the_guest": 0.0}, "film's_strain_energy_eV": 1.75, "atoms_within_3.6_Å_of_the_guest_xyz": "O 1.67 1.24 0.32; N -2.11 -0.49 0.29; O -0.01 -2.21 0.47; O 1.97 -1.18 -0.62; O -1.27 0.75 -1.88; Si 2.60 -0.11 0.47; Si -1.62 -1.96 0.74; Si -1.19 2.17 -1.17; O 0.34 0.65 2.65; Si 1.15 -2.60 -0.59; Si -2.83 0.79 0.90; N -2.03 2.29 0.27; Si 1.84 2.50 -0.80; N 0.23 2.85 -1.64; N 2.54 -0.66 2.12; Si -1.53 -0.41 -3.01; O -2.05 -1.68 -2.22"}, "hops": [{"top_eV": 1.8, "neighbours_at_the_top_Å": "O 2.03, N 2.16, N 2.24, N 2.84, N 2.87", "next_site_eV": 0.27, "neighbours_there_Å": "O 2.31, O 2.33, O 2.40, N 2.49, N 2.54", "guest_moves_Å": 6.5, "film's_largest_move_Å": 0.1, "lesser_sites_passed": 1}, {"top_eV": 1.28, "neighbours_at_the_top_Å": "O 2.28, O 2.32, O 2.38, N 2.51, N 2.57", "next_site_eV": 0.87, "neighbours_there_Å": "O 2.27, O 2.32, O 2.38, N 2.52, N 2.58", "guest_moves_Å": 0.1, "film's_largest_move_Å": 1.2}, {"top_eV": 1.05, "neighbours_at_the_top_Å": "O 2.27, O 2.36, O 2.38, N 2.50, N 2.54", "next_site_eV": 0.24, "neighbours_there_Å": "O 2.32, O 2.35, O 2.37, N 2.49, N 2.57", "guest_moves_Å": 0.1, "film's_largest_move_Å": 0.9}, {"top_eV": 1.11, "neighbours_at_the_top_Å": "O 2.10, N 2.22, N 2.42, O 2.67, N 2.77", "next_site_eV": 0.31, "neighbours_there_Å": "O 2.39, N 2.43, N 2.45, N 2.77, O 2.80, N 2.96", "guest_moves_Å": 4.3, "film's_largest_move_Å": 0.1}, {"top_eV": 2.2, "neighbours_at_the_top_Å": "N 1.99, O 2.07, N 2.21, N 2.42", "next_site_eV": 0.41, "neighbours_there_Å": "O 2.23, N 2.44, N 2.48, N 2.50, Si 2.64, O 2.71, O 2.87", "guest_moves_Å": 5.5, "film's_largest_move_Å": 0.1, "lesser_sites_passed": 2}, {"top_eV": 2.32, "neighbours_at_the_top_Å": "O 2.10, N 2.18, O 2.26, O 2.38, O 2.39, O 2.75", "next_site_eV": 0.17, "neighbours_there_Å": "O 2.28, O 2.29, O 2.44, N 2.54, N 2.74, N 2.79, N 2.92", "guest_moves_Å": 5.8, "film's_largest_move_Å": 0.1, "lesser_sites_passed": 1}], "film's_bonds_changed_at_the_end": {"broken": {"Si–N": 2}, "made": {"Si–N": 2}}, "lasting_change_in_the_film_eV": -0.06}}}, "doubts": ["Some of these results are doubtful; see the notes after them."], "notes_on_the_results": {"doubts": ["At the lowest site in cell 3, the guest binds to or undoes a flaw of the cell's own (N with 2 bonds), which may hold some of the charge, and may be rarer in a real film."]}, "run_times": ["further relaxations at one charge, in r²SCAN at the searches' cutoff, in our DFT code, 3 runs (111 atoms): 627 to 884 s each on 8 vCPUs (AMD EPYC).", "a stretch of the search for hops, in r²SCAN at the searches' cutoff, in our DFT code, 6 runs (111 atoms): 2,948 to 7,341 s each on 8 vCPUs (AMD EPYC, Intel Xeon).", "single points in r²SCAN, with the search for lower states, in our DFT code, 8 runs (110 to 111 atoms): 45 to 340 s each on 8 vCPUs (AMD EPYC, Intel Xeon).", "single points in r²SCAN, then r²SCAN+rVV10, then PBEsol, with the search for lower states, in our DFT code, 7 runs (111 atoms): 73 to 100 s each on 8 vCPUs (AMD EPYC, Intel Xeon).", "single points in HSE06, then DD-PBE0, with the search for lower states, in our DFT code, 7 runs (111 atoms): 17 to 27 s each on one H200.", "relaxations of the film with the guest taken out, in r²SCAN at the searches' cutoff, in our DFT code, 3 runs (110 atoms): 116 to 161 s each on 4 vCPUs (AMD EPYC).", "single point with r²SCAN, then the RPA, in our DFT code, 2 runs (111 atoms): 33 to 37 s each on one H200.", "searches for saddles and their ends with a learned potential, and not DFT, 2 runs (111 atoms): 343 to 369 s each on one shared H100.", "saddles from proposed paths, in r²SCAN at the searches' cutoff, in our DFT code (111 atoms): 320 s on 8 vCPUs (AMD EPYC).", "bands that could complete a lower chain, in r²SCAN at the searches' cutoff, in our DFT code, 2 runs (111 atoms): 21 to 27 s each on one H100."]}